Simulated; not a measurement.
{"formula": "ZrNi3", "space_group": "P6_3/mmc", "property": "orbital make-up of the electronic states", "method": {"name": "r²SCAN, with Löwdin's projections of the states", "program": "our DFT code", "known_error": "In our tests on 61 crystals, our DFT code and VASP agreed within 0.05 eV on a centre and 1 point on a share nine times in ten, but another choice of orbitals often changes a share by 10 to 60% of itself, and typically moves a centre by 0.1 eV, or by 0.3 for an early metal's d and 0.7 for a metal's p."}, "notes": ["Our DFT code projects the states on free atoms' orbitals, made orthogonal by Löwdin's method, and our own script averages over energy, so counts and shares are approximate.", "A shell's centre is the mean energy of the middle 80% of its filled states, over all its element's atoms, and its marks are the means around their 10% and 90% points. Its count includes its share of the bonds, so a formally empty shell has one too.", "Energies are from the Fermi level, and states are counted down to −12 eV, or −17 for Zr 4d. A shell may have gaps between its marks, so its centre is a mean and needn't be a level. Weight in a distant band can pull a mark far out, and the centre too.", "Densities of states are of both spins, and are converged to about 5%, except beside narrow peaks and in dips. Those at the Fermi level are averaged over about 0.1 eV, so beside a steep edge they take in its tail.", "The rest of the states lies in shells that aren't named, such as most elements' outer s, or in no orbital, as between the atoms. Most metals' empty p shells aren't projected on, so their neighbours' counts and shares take in part of that weight."], "values": {"filled_shells": {"Zr 4d": {"electrons_per_atom": 3.3, "centre_eV": -3.09, "lower_mark_eV": -4.8, "upper_mark_eV": -1.1}, "Ni 3d": {"electrons_per_atom": 8.8, "centre_eV": -2.21, "lower_mark_eV": -3.8, "upper_mark_eV": -1.0}}, "states_at_the_fermi_level_per_eV_per_atom": 0.33, "mean_states_per_eV_per_atom_in_ranges_from_the_fermi_level": {"−1.5 to 0 eV": 1.34, "−0.3 to 0 eV": 0.12, "0 to 0.3 eV": 0.42, "0 to 1.5 eV": 0.74}, "shares_at_the_fermi_level_percent": {"Ni 3d": 64, "Zr 4d": 12, "the rest": 24}, "states_at_the_fermi_level_per_eV_per_atom_of_its_element": {"Zr 4d": 0.16, "Ni 3d": 0.28}}, "structure": {"cell": {"a": 5.269, "c": 4.267}, "sites": [["Zr", "2c", "1/3", "2/3", 0.25], ["Ni", "6h", 0.8448, 0.6896, 0.25]], "relaxed_in": "r²SCAN", "starting_structure": "a measured one from the Crystallography Open Database"}, "ground_state": {"method": "r²SCAN", "program": "our DFT code", "energy_above_hull_meV_per_atom": 0, "magnetic_order": "none"}, "notes_on_the_results": {"notes": ["Within 1.5 eV of the Fermi level the density of states, per eV and atom and averaged over about 0.1 eV, is highest (3.31) at −1.45 eV. It stays above half of that from −2.63 to −1.12 eV. Within 1.5 eV of the Fermi level it is lowest (0.087) at −0.20 eV."]}, "run_times": {"this_property": ["Our DFT code, r²SCAN single point with density of states (8 atoms, 8×8×8 k-mesh, 15×15×15 k-mesh for the density of states): 52 s on 4 vCPUs (AMD EPYC)."]}}